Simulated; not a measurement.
{"formula": "ScSI", "space_group": "Pmmn", "property": "effective masses", "method": {"name": "r²SCAN+rVV10 without spin–orbit coupling or phonons, as the bare bands' conductivity masses, averaged over each edge's carriers at 300 K", "program": "The DFT code and BoltzTraP2 26.3.1", "known_error": "In our tests against HSE06 with spin–orbit coupling, r²SCAN's mean masses were 8% off for the electrons of 12 semiconductors and 13% off for the holes of nine, which were mostly too light."}, "notes": ["The layers lie in the ab plane.", "A carrier's mass is the harmonic mean over directions.", "The distance to the next band is the least at one k-point, among the states within 0.1 eV of the edge.", "Spin–orbit coupling on its heavy atoms can change the masses markedly.", "Coordinates of k are in the reciprocal axes of the conventional cell.", "The remaining notes are on the crystal's structure and ground state.", "The gap in r²SCAN+rVV10 is typically 20 to 30% too narrow, by our tests.", "With spin–orbit coupling a gap in r²SCAN+rVV10 is usually too narrow, so it needn't be nearer the real one than the gap without."], "caution": "Some of these results are doubtful; see the notes after them.", "values": {"electron_mass_mₑ": 2.0, "electron_masses_by_direction_mₑ": {"along b": 0.97, "along a": 3.7, "along c": 4.9}, "electron_mass_within_layers_mₑ": 1.5, "electron_density_of_states_mass_mₑ": 5.6, "effective_density_of_conduction_states_at_300_K_per_cm3": 3.3e+20, "conduction_bottom_at": "near k = (0.17, 0, 0.5)", "distance_to_the_next_conduction_band_eV": 0.0, "hole_mass_mₑ": 0.49, "hole_masses_by_direction_mₑ": {"along a": 0.23, "along b": 1.0, "along c": 1.3}, "hole_mass_within_layers_mₑ": 0.37, "hole_density_of_states_mass_mₑ": 0.63, "effective_density_of_valence_states_at_300_K_per_cm3": 1.3e+19, "valence_top_at": "Γ", "distance_to_the_next_valence_band_eV": 0.27}, "structure": {"origin_choice": 2, "cell": {"a": 3.901, "b": 5.07, "c": 8.939}, "sites": [["Sc", "2a", 0.25, 0.25, 0.1122], ["S", "2b", 0.25, 0.75, 0.0767], ["I", "2b", 0.25, 0.75, 0.6512]], "relaxed_in": "r²SCAN+rVV10", "starting_structure": "a calculated one, made by putting other elements into a structure from the Materials Project or the Crystallography Open Database and relaxing it with the learned potential PET-OMat"}, "ground_state": {"method": "r²SCAN+rVV10", "program": "dft", "energy_above_hull_meV_per_atom": 0, "magnetic_order": "none"}, "notes_on_the_results": {"notes": ["HSE06 puts the conduction bottom near k = (0.25, 0, 0.5), so the electrons' masses may differ from these."]}, "run_times": {"this_property": ["r²SCAN+rVV10 single point with band energies, 2 runs (6 atoms, 60 k-points): 6 s (bands at 1 k-point) and 9 s (bands at 64 k-points) on 4 vCPUs (Intel Xeon).", "r²SCAN+rVV10 single point with band energies, 5 runs (6 atoms, 60 k-points): from 5 s (bands at 258 k-points) to 7 s (bands at 320 k-points) on 16 vCPUs (AMD EPYC), summing to 31 s.", "BoltzTraP2, band interpolation and Boltzmann transport (6 atoms, 5 bands, 807 irreducible k-points): 25 s on 4 vCPUs (Intel Xeon).", "Together these used 11 vCPU-minutes."]}}